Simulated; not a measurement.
{"material": "amorphous Hf₇₂Al₂₈ oxide", "family": "amorphous high-κ oxides", "design": {"base": "Hf", "second": "Al", "second_percent": 28, "third": null, "third_percent": 0, "fourth": null, "fourth_percent": 0, "nitrogen": 0}, "nominal_atomic_percent": {"Al": 9.79, "Hf": 25.17, "O": 65.03}, "method": "One cell of this glass, which learned potentials quenched from the melt and DFT then relaxed. One cell's values scatter about the glass's. Springs kept the hot anions from pairing. So fast a quench leaves more disorder than a real glass has, and the composition may really crystallise or unmix. VASP then calculated the cells in r²SCAN+rVV10 at one k-point, without spin. A cell counts as relaxed if no force is over 0.15 eV/Å. A learned potential proposes how the ions follow a strain or a field, and directions in which it slides are pinned. That can leave one cell's modulus a fifth too high. The moduli are Voigt's averages, an upper bound. Neighbours are counted within 1.32 times the cation's usual distance to its three nearest anions, and their means are over the cations. The mean bond length averages each kind of bond's median. The formation energy is from the elements' crystals and molecules, whose runs had their own cutoff and k-meshes, with no correction. The electrons' responses are plain r²SCAN's. The spectrum is of independent electrons on a finer mesh, with the empty bands raised by HSE06's shift. Tauc's line is fitted where α is 30,000 to 200,000 per cm, and no gap is given where it ends well below the cells' lowest transitions. The index is at 633 nm, from ε∞ in a finite field, with that spectrum's dispersion.", "check_against_measurements": {"summary": "Against measurements on dense films and bulk glasses of oxides and oxynitrides, this method's mean error, and its root-mean-square error in a change, were: density 1% low and 5% (45 cases); Young's modulus 18% low and 21% (29 cases); index 1% high and 3% (34 cases); dielectric constant κ 3% low and 37% (76 cases); Tauc gap 13% low and 23% (31 cases, and 1 with no value). Over amorphous materials of all sorts, they were 1% high and 2% for 50 bond lengths, and 1% high and 13% for 53 coordination numbers. No formation energy or thermal conductivity was compared.", "properties": {"density": {"bar": "met", "least_change_taken_as_resolved": "12%"}, "Young's modulus": {"bar": "missed, with an error in a change of 21% (23% among films), against a bar of 11% and 64% for predicting no change", "least_change_taken_as_resolved": "26%"}, "refractive index": {"bar": "missed, with an error in a change of 4.1% among films, against a bar of 3.5% and 19% for predicting no change", "least_change_taken_as_resolved": "7%"}, "dielectric constant κ": {"bar": "missed, with an error in a change of 37% (45% among films), against a bar of 15% and 90% for predicting no change", "least_change_taken_as_resolved": "57%"}, "Tauc gap": {"bar": "missed, with an error in a change of 23%, against a bar of 9% and 39% for predicting no change", "least_change_taken_as_resolved": "26%"}, "mean bond length": {"bar": "missed, with an error in a change of 2.7% among films, against a bar of 2% and 22% for predicting no change", "least_change_taken_as_resolved": "4%"}, "mean coordination number": {"bar": "missed, with an error in a change of 13% (15% among films), against a bar of 10% and 69% for predicting no change", "least_change_taken_as_resolved": "17%"}}}, "atoms_in_the_cell": {"Al": 10, "Hf": 25, "O": 65}, "density_g_per_cm3": 8.048, "youngs_modulus_gpa": 165.252, "mean_coordination": 5.943, "mean_bond_length_angstrom": 2.046, "formation_energy_ev_per_atom": -3.614, "static_dielectric_constant": 16.481, "refractive_index": 1.993, "tauc_gap_ev": 5.651, "bulk_modulus_gpa": 141.168, "shear_modulus_gpa": 63.32, "electronic_dielectric_constant": 3.869, "hse06_gap_between_levels_at_gamma_ev": 5.61, "failures": [], "structure_from_the_learned_potential": {"cubic_cell_side_angstrom": 10.621, "positions_angstrom": {"Al": [[3.496, 2.596, 7.51], [7.419, 0.843, 6.026], [5.89, 0.978, 8.356], [8.309, 0.088, 3.064], [5.272, 9.256, 5.997], [5.961, 0.042, 0.44], [9.271, 7.08, 8.063], [9.874, 9.671, 6.933], [3.157, 10.305, 2.799], [2.122, 9.719, 5.513]], "Hf": [[5.817, 3.812, 10.132], [3.733, 1.942, 0.981], [2.668, 10.349, 9.283], [5.49, 4.768, 5.542], [9.781, 2.511, 4.072], [8.385, 3.608, 7.62], [0.597, 8.233, 10.139], [0.801, 4.893, 8.521], [6.548, 2.365, 2.58], [2.891, 2.412, 4.248], [1.854, 7.772, 2.881], [9.054, 10.505, 9.74], [4.236, 4.872, 2.286], [9.406, 3.495, 0.48], [7.809, 8.07, 5.052], [7.917, 5.111, 3.334], [2.915, 7.244, 7.385], [0.666, 0.838, 1.407], [3.766, 6.906, 10.413], [10.56, 6.188, 5.334], [9.012, 7.552, 1.884], [0.542, 1.839, 7.097], [6.058, 6.653, 8.054], [0.948, 4.931, 1.976], [5.669, 8.166, 2.436]], "O": [[0.67, 10.468, 6.182], [0.54, 4.388, 10.591], [4.616, 0.157, 9.553], [1.395, 8.268, 4.773], [7.254, 1.921, 7.435], [4.569, 5.635, 4.039], [9.598, 1.486, 0.293], [10.499, 6.592, 9.239], [8.288, 9.01, 3.18], [6.703, 3.694, 4.265], [5.312, 5.64, 9.674], [2.208, 1.361, 10.507], [5.76, 0.213, 6.656], [3.052, 0.28, 4.519], [10.19, 3.162, 8.524], [3.561, 8.91, 6.261], [9.544, 7.769, 6.349], [1.095, 6.021, 3.69], [6.686, 4.725, 7.302], [9.333, 5.354, 1.668], [9.624, 8.851, 8.539], [9.622, 5.315, 7.172], [1.037, 2.394, 5.047], [1.48, 9.735, 2.294], [9.819, 0.598, 8.018], [1.751, 8.743, 8.305], [0.252, 2.955, 2.109], [9.259, 8.919, 0.451], [7.79, 6.807, 8.847], [3.69, 8.57, 3.0], [4.563, 2.669, 2.938], [7.097, 0.266, 9.551], [6.01, 8.985, 4.384], [6.122, 8.939, 0.761], [4.44, 6.038, 6.762], [7.642, 1.265, 4.271], [9.354, 2.419, 6.093], [0.414, 7.305, 1.427], [9.257, 6.945, 3.894], [2.587, 6.048, 1.502], [4.924, 2.597, 8.581], [6.267, 4.271, 1.638], [8.44, 3.112, 2.428], [2.377, 1.407, 2.441], [2.585, 1.006, 7.653], [2.482, 6.04, 9.122], [4.871, 6.636, 1.455], [9.63, 4.507, 4.409], [2.467, 3.971, 3.015], [7.104, 6.129, 5.014], [8.407, 9.995, 5.953], [4.442, 7.847, 8.723], [2.615, 8.562, 0.066], [7.213, 0.551, 1.809], [7.855, 3.696, 9.726], [5.764, 1.978, 0.543], [3.901, 3.851, 0.421], [4.061, 3.071, 5.845], [7.202, 6.79, 2.369], [1.417, 6.05, 6.736], [9.95, 0.701, 3.025], [4.479, 0.138, 1.701], [0.618, 10.258, 10.241], [6.466, 8.148, 6.714], [1.947, 3.415, 7.659]]}}, "structure_relaxed_by_dft": {"cubic_cell_side_angstrom": 10.6, "positions_angstrom": {"Al": [[3.496, 2.58, 7.479], [7.425, 0.864, 6.025], [5.875, 0.989, 8.35], [8.293, 0.077, 3.057], [5.265, 9.25, 5.99], [5.964, 0.035, 0.441], [9.249, 7.054, 8.043], [9.855, 9.649, 6.926], [3.154, 10.288, 2.785], [2.124, 9.708, 5.507]], "Hf": [[5.825, 3.829, 10.125], [3.751, 1.902, 0.915], [2.63, 10.32, 9.264], [5.482, 4.755, 5.545], [9.768, 2.498, 4.059], [8.367, 3.61, 7.615], [0.591, 8.204, 10.122], [0.811, 4.88, 8.513], [6.527, 2.335, 2.581], [2.896, 2.405, 4.216], [1.856, 7.751, 2.874], [9.031, 10.478, 9.721], [4.228, 4.855, 2.286], [9.38, 3.48, 0.494], [7.797, 8.057, 5.041], [7.883, 5.086, 3.325], [2.903, 7.234, 7.371], [0.668, 0.835, 1.397], [3.777, 6.916, 10.407], [10.544, 6.175, 5.316], [8.986, 7.518, 1.879], [0.541, 1.835, 7.068], [6.043, 6.664, 8.051], [0.94, 4.923, 1.975], [5.66, 8.166, 2.426]], "O": [[0.668, 10.45, 6.17], [0.529, 4.382, 10.571], [4.572, 0.223, 9.619], [1.402, 8.25, 4.776], [7.232, 1.931, 7.44], [4.558, 5.622, 4.043], [9.58, 1.478, 0.286], [10.478, 6.574, 9.212], [8.243, 8.981, 3.159], [6.679, 3.669, 4.263], [5.292, 5.649, 9.665], [2.173, 1.37, 10.461], [5.752, 0.219, 6.658], [3.044, 0.284, 4.499], [10.178, 3.157, 8.487], [3.557, 8.904, 6.26], [9.53, 7.757, 6.34], [1.106, 6.006, 3.687], [6.668, 4.727, 7.303], [9.303, 5.337, 1.671], [9.59, 8.825, 8.527], [9.592, 5.308, 7.152], [1.037, 2.388, 5.028], [1.478, 9.713, 2.279], [9.798, 0.6, 8.006], [1.717, 8.722, 8.275], [0.249, 2.944, 2.094], [9.261, 8.906, 0.46], [7.778, 6.781, 8.855], [3.685, 8.556, 2.987], [4.549, 2.667, 2.91], [7.07, 0.251, 9.522], [5.993, 8.976, 4.378], [6.076, 8.894, 0.712], [4.435, 6.041, 6.756], [7.596, 1.242, 4.25], [9.304, 2.381, 6.068], [0.408, 7.271, 1.43], [9.253, 6.945, 3.888], [2.582, 6.045, 1.498], [4.907, 2.602, 8.572], [6.27, 4.267, 1.646], [8.418, 3.091, 2.421], [2.388, 1.403, 2.4], [2.592, 0.991, 7.617], [2.473, 6.052, 9.126], [4.865, 6.62, 1.475], [9.614, 4.491, 4.388], [2.455, 3.963, 3.008], [7.093, 6.108, 5.009], [8.396, 9.982, 5.936], [4.428, 7.867, 8.705], [2.61, 8.574, 0.062], [7.217, 0.524, 1.784], [7.85, 3.689, 9.708], [5.798, 1.987, 0.534], [3.906, 3.836, 0.431], [4.058, 3.066, 5.823], [7.179, 6.774, 2.379], [1.414, 6.027, 6.729], [9.93, 0.689, 3.016], [4.522, 0.146, 1.747], [0.619, 10.234, 10.2], [6.459, 8.137, 6.699], [1.953, 3.4, 7.643]]}}, "run_times": ["melt and quench on the learned potential PET-MAD-S 1.6 (with VASP's single points, to correct its pressure), 3 runs (100 to 103 atoms): 6,638 to 7,335 s each on 4 vCPUs (AMD EPYC).", "r²SCAN+rVV10 relaxation in VASP, 6 runs (100 to 103 atoms): 352 to 799 s each on 16 vCPUs (AMD EPYC).", "r²SCAN response to a field in VASP, 4 runs (100 to 103 atoms): 691 to 1,791 s each on 16 vCPUs (AMD EPYC, Intel Xeon).", "r²SCAN+rVV10 force constants in VASP, 4 runs (100 to 103 atoms): 511 to 853 s each on 16 vCPUs (AMD EPYC).", "r²SCAN+rVV10 elastic constants in VASP, 6 runs (100 to 103 atoms): 725 to 1,774 s each on 16 vCPUs (AMD EPYC, Intel Xeon).", "HSE06 levels in VASP, 4 runs (100 to 103 atoms): 146 to 278 s each on 16 vCPUs (AMD EPYC).", "r²SCAN optical spectrum in VASP, 4 runs (100 to 103 atoms): 496 to 836 s each on 16 vCPUs (AMD EPYC).", "melt and quench on the learned potential PET-MAD-S 1.6, 3 runs (100 to 103 atoms): 4,710 to 4,910 s each on 4 vCPUs (AMD EPYC)."]}